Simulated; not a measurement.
{"formula": "PdF4", "space_group": "Fdd2", "property": "large polarons", "method": {"name": "r²SCAN, by Fröhlich's model and Feynman's solution of it, from the band masses, the Born charges and the vibrations at Γ", "program": "dft", "known_error": "In our tests on six simple semiconductors and halides, the electrons' coupling lay within 20% of the value that follows from measurements in five (listed by Devreese, arXiv:cond-mat/0004497) and was half of it in CuCl (whose measured phonon we took from memory), and holes, edges of d or f bands and compounds of Pb, Bi or Po weren't tested."}, "notes": ["Masses are in electron masses, at the polar phonons' energy from each band edge, and α is the Fröhlich coupling. The model leaves out short-range forces, which can trap a carrier whatever its α.", "Here k is in the reciprocal vectors of the cell that is given.", "The remaining notes are on the crystal's structure and ground state.", "In our tests on compounds of Rh, Ir, Pd, Pt or Au with oxygen or a halogen, the gap in r²SCAN was typically 30 to 50% narrower than HSE06's, which may itself be too wide."], "caution": "Some of these results are doubtful; see the notes after them.", "structure": {"cell": {"a": 9.159, "b": 9.426, "c": 5.793}, "sites": [["Pd", "8a", 0, 0, 0], ["F", "16b", 0.1132, 0.0894, 0.7807], ["F", "16b", 0.1144, 0.0915, 0.2589]], "relaxed_in": "r²SCAN", "starting_structure": "a calculated one from the Materials Project"}, "values": {"electron_frohlich_coupling": null, "electron_polaron_binding_meV": null, "electron_polaron_mass_m_e": null, "hole_frohlich_coupling": 1.78, "hole_polaron_binding_meV": null, "hole_polaron_mass_m_e": null, "mean_longitudinal_polar_phonon_meV": 67}, "ground_state": {"method": "r²SCAN", "program": "dft", "energy_above_hull_meV_per_atom": 0, "magnetic_order": "none"}, "notes_on_the_results": {"notes": ["ε∞ is 4.04 and ε₀ is 4.90, and 1/ε∞ − 1/ε₀, as a mean over directions, is 0.0426. The longitudinal polar modes that screen most lie between 46 and 85 meV.", "Electrons, at a point near k = (0.25, 0.42, 0): the conductivity mass is 5.5, and α uses ⟨√m⟩² = 5.8. Summed over the polar modes, α is 1.48, and with a mean phonon of 67 meV the length √(ħ/2mω) is 3.1 Å. The polaron is bound by 102 meV, and its mass is 7.3. So heavy a carrier, with so short a length, may really be a small polaron, which this model doesn't describe. None of these numbers for the electrons counts as a value, since in r²SCAN another valley at a point near k = (0, 0, 0.71), or a flat stretch of the band, lies within 0.05 eV of their edge, and the model leaves that out.", "Holes, at Γ: the conductivity mass is 8.0, and α uses ⟨√m⟩² = 8.4. Summed over the polar modes, α is 1.78, and with a mean phonon of 67 meV the length √(ħ/2mω) is 2.6 Å. The polaron is bound by 122 meV, and its mass is 11. The polaron's binding and mass count as no value, and α is rough, since the length is too short for a model that treats the crystal as a continuum.", "With so narrow a calculated gap, ε∞ and a light band's mass can be far off, and the polarons' values with them.", "The remaining notes are on the crystal's structure and ground state.", "The crystal's relaxation began in space group Cc with 10 atoms in the primitive cell, and ended within 0.03 Å of the higher symmetry of space group Fdd2."]}, "run_times": {"this_property": ["r²SCAN DFPT Γ-point phonons, permittivity and Born charges with their ground state (10 atoms, 6×6×6 k-mesh, further k-points of its own for the field's response): 55 s on 16 vCPUs (Intel Xeon).", "r²SCAN single point with band energies (10 atoms, 72 k-points, bands at 204 k-points): 10 s on 16 vCPUs (Intel Xeon).", "r²SCAN single point with band energies, 5 runs (10 atoms, 72 k-points): from 10 s (bands at 1 k-point) to 26 s (bands at 56 k-points) on 4 vCPUs (Intel Xeon), summing to 77 s.", "Together these used 22 vCPU-minutes."]}}